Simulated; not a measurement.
{"formula": "NaSc5Te8", "space_group": "C2/m", "property": "relaxed structure and formation energy", "method": {"name": "r²SCAN+rVV10", "program": "dft"}, "notes": ["A learned potential took the relaxation's first steps, and DFT finished it. No distortion of lower symmetry was looked for, except any that an order of spins or orbitals brings, so the crystal may be unstable against one.", "The values with spin–orbit coupling rest on a further run, with no atom moved. All the others leave it out.", "The hull is built from a list of measured and predicted phases of these elements, in the same method. Most of those were relaxed by a learned potential and then loosely by DFT, which in a few left the potential's cell as it was.", "In our tests the cohesive energies of 22 transition metals missed by 0.4 eV per atom on average, and a compound carries its elements' errors in proportion.", "A label such as Sc1 counts that element's sites, in the structure's order.", "The formation energy is relative to bcc Na, hcp Sc (ferromagnetic in r²SCAN+rVV10, unlike the real metal; the moments lower that metal by about 40 meV per Sc atom) and trigonal Te.", "Our list of phases has no other structure of this formula, so none was compared.", "Without spin–orbit coupling, a narrow gap in r²SCAN+rVV10 of a compound of Sb, Te, Hg or Tl can be too wide as well as too narrow.", "With spin–orbit coupling a gap in r²SCAN+rVV10 is usually too narrow, so it needn't be nearer the real one than the gap without."], "caution": "Some of these results are doubtful; see the notes after them.", "structure": {"cell": {"a": 21.542, "b": 4.133, "c": 10.078, "beta": 105.69}, "sites": [["Na", "2a", 0, 0, 0], ["Sc", "2d", 0, 0.5, 0.5], ["Sc", "4i", 0.1526, 0, 0.4635], ["Sc", "4i", 0.2063, 0, 0.8441], ["Te", "4i", 0.0771, 0, 0.6611], ["Te", "4i", 0.2641, 0, 0.3477], ["Te", "4i", 0.3365, 0, 0.0037], ["Te", "4i", 0.423, 0, 0.7043]], "relaxed_in": "r²SCAN+rVV10", "before_relaxation": {"source": "a guess, made by putting other elements into another crystal's structure, and relaxing or resizing it with learned potentials", "space_group": "C2/m", "cell": {"a": 21.759, "b": 4.161, "c": 10.167, "beta": 106.31}, "sites": [["Na", "2a", 0, 0, 0], ["Sc", "2d", 0, 0.5, 0.5], ["Sc", "4i", 0.1528, 0, 0.4605], ["Sc", "4i", 0.2067, 0, 0.8427], ["Te", "4i", 0.0781, 0, 0.6564], ["Te", "4i", 0.2642, 0, 0.3491], ["Te", "4i", 0.3359, 0, 0.0069], ["Te", "4i", 0.424, 0, 0.705]]}}, "values": {"formation_energy_eV_per_atom": -1.385, "energy_above_hull_meV_per_atom": 47, "cohesive_energy_eV_per_atom": 4.4, "band_gap_eV": 0.54, "gap_is_direct": false, "least_direct_gap_eV": 0.73, "density_g_per_cm3": 4.88, "volume_Å3_per_atom": 30.85, "magnetic_order": "none", "formation_energy_with_spin_orbit_eV_per_atom": -1.377, "band_gap_with_spin_orbit_eV": 0.33, "least_direct_gap_with_spin_orbit_eV": 0.53, "dimensions_of_bonding": 3, "is_polar": false, "nearest_neighbours_Å": {"Sc–Te": 2.83, "Na–Te": 3.64}, "neighbours": {"Na": "10 Te (4 at 3.64, 4 at 4.09 and 2 at 4.18 Å) and 2 Na at 4.13 Å", "Sc1": "6 Te (4 at 2.86 and 2 at 2.97 Å) [ScTe₆ octahedron]", "Sc2": "6 Te at 2.88 to 3.04 Å and 1 Sc at 3.70 Å [ScTe₆ octahedron, angles 81 to 99°]", "Sc3": "6 Te at 2.83 to 3.01 Å and 1 Sc at 3.70 Å [ScTe₆ octahedron, angles 86 to 96°]", "Te1": "4 Sc (2 at 2.86 and 2 at 2.89 Å) and 1 Na at 4.18 Å", "Te2": "5 Sc (1 at 2.94, 2 at 3.01 and 2 at 3.04 Å)", "Te3": "3 Sc (1 at 2.83 and 2 at 2.87 Å) and 2 Na at 4.09 Å", "Te4": "3 Sc (2 at 2.88 and 1 at 2.97 Å) and 2 Na at 3.64 Å"}, "lowest_mixture_of_other_formulas": [{"formula": "Sc2Te3", "space_group": "Fddd", "share_of_atoms": 0.714, "formation_energy_eV_per_atom": -1.442, "structure_is_from": "the Materials Project"}, {"formula": "NaScTe2", "space_group": "R-3m", "share_of_atoms": 0.286, "formation_energy_eV_per_atom": -1.409, "structure_is_by_analogy": true}], "energy_above_that_mixture_meV_per_atom": 47}, "notes_on_the_results": {"notes": ["With a gap as narrow as this crystal's, r²SCAN+rVV10 can put the wrong valley lowest, as it does in Ge.", "Through its 10 Te, Na shares faces with 2 Na and 2 Sc, edges with 6 Sc, and corners with 14 Sc. Through its 6 Te, Sc1 shares edges with 4 Na and 6 Sc, and corners with 4 Sc (Sc–Te–Sc 132°). Through its 6 Te, Sc2 shares a face with 1 Sc, edges with 1 Na and 6 Sc, and corners with 3 Na and 4 Sc (Sc–Te–Sc 126 to 132°). Through its 6 Te, Sc3 shares faces with 1 Na and 1 Sc, edges with 4 Sc, and corners with 4 Na and 6 Sc (Sc–Te–Sc 126 to 132°).", "The relaxed crystal is itself among the listed phases, one built by analogy with a form of RbSc₅Te₈.", "No moments survive from a start with parallel spins.", "The band gap is indirect, from Γ to the zone-boundary point k = (1, 0, 0). The least direct gap lies at a point near k = (0.18, 0, −0.02). Here k is in the reciprocal axes of the conventional cell."], "on_the_method": {"known_error": "On compounds with a large volume per atom in our tests, it missed measured formation enthalpies by 0.06 eV per atom and volumes by 1.7% on average. Its competing phases and elements may have used any of our builds. Put on one zero, their energies agreed within 0.13 meV per atom in nine of ten, but about one magnetic run in fifty ended in another state."}}, "run_times": {"relaxation_and_ground_state": ["The learned potential PET-MAD, first guess at the structure, which DFT may not use (14 atoms): 7 s on 4 vCPUs (AMD EPYC).", "r²SCAN+rVV10 single point, 2 runs (14 atoms): 18 s (36 k-points) and 23 s (24 k-points, spin-polarised) on 4 vCPUs (Intel Xeon).", "r²SCAN+rVV10 single point (14 atoms, 120 k-points): 43 s on 16 vCPUs (Intel Xeon).", "r²SCAN+rVV10 relaxation, 2 runs (14 atoms): 14 s (96 k-points, 2 steps) and 17 s (60 k-points, 6 steps) on 16 vCPUs (Intel Xeon).", "r²SCAN+rVV10 single point with band energies, 3 runs (14 atoms, 60 k-points): from 8 s (bands at 10 k-points) to 23 s (bands at 96 k-points) on 16 vCPUs (Intel Xeon), summing to 39 s.", "r²SCAN+rVV10+SOC single point with band energies, 2 runs (14 atoms, 36 k-points): 24 s (with a search for the band edges over many further k-points) and 25 s (bands at 11 k-points) on 16 vCPUs (Intel Xeon).", "Together these used 46 vCPU-minutes."]}}